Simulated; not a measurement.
{"formula": "Tl3La2PuTe6", "space_group": "C2/m", "property": "relaxed structure and formation energy", "method": {"name": "r²SCAN+rVV10", "program": "dft", "known_error": "On compounds of Pa to Cm in our tests, with or without rVV10, it missed over 50 measured formation enthalpies by 0.07 to 0.08 eV per atom and 147 volumes by 2.2% on average."}, "notes": ["A learned potential took the relaxation's first steps, and DFT finished it. No distortion of lower symmetry was looked for, except any that an order of spins or orbitals brings, so the crystal may be unstable against one.", "The values with spin–orbit coupling rest on a further run, with no atom moved and the spins started along c. All the others leave it out. With Pa to Cm we haven't tested the coupling's effect on the formation energy against measurement, and it can differ much between functionals and between programs.", "The hull is built from a list of measured and predicted phases of these elements, in the same method. Most of those were relaxed by a learned potential and then loosely by DFT, which in a few left the potential's cell as it was.", "In our tests the cohesive energies of Th to Cm missed by up to 1 eV per atom.", "Without spin–orbit coupling, which lowers free atoms of Tl, Pb, Bi and Po, the cohesive energy is too high.", "The density takes Pu's mass number as 244.", "A label such as Tl1 counts that element's sites, in the structure's order.", "Our list of phases has no other structure of this formula, so none was compared.", "A partly filled 5f shell has several states in r²SCAN, and a calculation can end in one that is up to 0.1 eV per atom above the lowest, with another gap and another ranking of the magnetic orders.", "The moments on plutonium are the spins alone, without the orbital moment, which opposes the spin and is usually as large or larger. The real moments on plutonium, and their order, may be quite different, or they may vanish. With five 5f electrons plutonium's real moment is about 1 μB at most, and with six it is zero, so a larger spin here doesn't mean a larger real moment.", "Plutonium has no stable isotope, so this crystal is radioactive.", "Its gap is called direct or indirect in the zone of the magnetic cell, which is twice as large as the crystal's primitive cell and folds its bands.", "With moments on an open 5f shell, the gap in r²SCAN+rVV10 was typically one to two thirds of HSE06's in our tests, both without spin–orbit coupling, which may narrow them.", "r²SCAN+rVV10 can choose the wrong magnetic order, or give one to a crystal that really has none."], "caution": "Some of these results are doubtful; see the notes after them.", "structure": {"cell": {"a": 7.946, "b": 13.83, "c": 8.455, "beta": 108.41}, "sites": [["Tl", "2a", 0, 0, 0], ["Tl", "4g", 0, 0.332, 0], ["La", "4h", 0, 0.1663, 0.5], ["Pu", "2d", 0, 0.5, 0.5], ["Te", "4i", 0.2485, 0, 0.725], ["Te", "8j", 0.2373, 0.3363, 0.7224]], "relaxed_in": "r²SCAN+rVV10", "before_relaxation": {"source": "a calculated one from the Alexandria database", "space_group": "C2/m", "cell": {"a": 8.014, "b": 13.881, "c": 8.537, "beta": 108.25}, "sites": [["Tl", "2a", 0, 0, 0], ["Tl", "4g", 0, 0.332, 0], ["La", "4h", 0, 0.1665, 0.5], ["Pu", "2d", 0, 0.5, 0.5], ["Te", "4i", 0.2478, 0, 0.721], ["Te", "8j", 0.236, 0.3369, 0.7189]]}}, "values": {"formation_energy_eV_per_atom": -1.229, "energy_above_hull_meV_per_atom": 0, "cohesive_energy_eV_per_atom": 4.08, "band_gap_eV": 0.63, "gap_is_direct": false, "least_direct_gap_eV": 0.69, "density_g_per_cm3": 7.16, "volume_Å3_per_atom": 36.73, "magnetic_order": "antiferromagnetic", "kind_of_order_is_decided_in_this_method": true, "net_moment_μB_per_formula_unit": 0.0, "formation_energy_with_spin_orbit_eV_per_atom": -1.183, "band_gap_with_spin_orbit_eV": 0.61, "dimensions_of_bonding": 3, "is_polar": false, "nearest_neighbours_Å": {"Pu–Te": 3.16, "La–Te": 3.22, "Tl–Te": 3.44}, "neighbours": {"Tl1": "6 Te (4 at 3.45 and 2 at 3.49 Å) [TlTe₆ octahedron, angles 82 to 98°]", "Tl2": "6 Te (4 at 3.44 and 2 at 3.49 Å) [TlTe₆ octahedron, angles 82 to 97°]", "La": "6 Te (4 at 3.22 and 2 at 3.23 Å) [LaTe₆ octahedron]", "Pu": "6 Te (4 at 3.16 and 2 at 3.17 Å) [PuTe₆ octahedron]", "Te1": "1 Pu at 3.17 Å, 2 La at 3.23 Å and 3 Tl (2 at 3.44 and 1 at 3.49 Å)", "Te2": "1 Pu at 3.16 Å, 2 La at 3.22 Å and 3 Tl (1 at 3.44, 1 at 3.45 and 1 at 3.49 Å)"}, "lowest_mixture_of_other_formulas": [{"formula": "TlLaTe2", "space_group": "R-3m", "share_of_atoms": 0.667, "formation_energy_eV_per_atom": -1.321, "structure_is_by_analogy": true}, {"formula": "TlPuTe2", "space_group": "R-3m", "share_of_atoms": 0.333, "formation_energy_eV_per_atom": -1.043, "structure_is_from": "Alexandria"}], "energy_above_that_mixture_meV_per_atom": 0}, "notes_on_the_results": {"notes": ["Through its 6 Te, each Tl shares edges with 6 Tl, 4 La and 2 Pu, and corners with 4 La and 2 Pu. Through its 6 Te, La shares edges with 6 Tl, 3 La and 3 Pu, and corners with 6 Tl. Through its 6 Te, Pu shares edges with 6 Tl and 6 La, and corners with 6 Tl.", "The formation energy is relative to hcp Tl, double hcp La, distorted δ-Pu (not its usual form, antiferromagnetic in r²SCAN+rVV10, unlike the real metal) and trigonal Te.", "Spin–orbit coupling changes the gap by at most a third, and on average narrows the direct gaps by under a third of the least one, so the bands are taken not to be inverted by it. Its band edges weren't searched for again with spin–orbit coupling, so its gap with that may be too wide."]}, "run_times": {"relaxation_and_ground_state": ["The learned potential PET-OMat, first guess at the structure, which DFT may not use (12 atoms): 8 s on 4 vCPUs (AMD EPYC).", "r²SCAN+rVV10 single point (12 atoms, 3×3×3 k-mesh, spin-polarised): 3.2 min on 4 vCPUs (Intel Xeon).", "r²SCAN+rVV10 single point, 10 runs (spin-polarised): from 35 s (12 atoms, 60 k-points, light settings) to 3.2 min (12 atoms, 128 k-points) on 16 vCPUs, summing to 16 min.", "r²SCAN+rVV10 relaxation, 5 runs (spin-polarised): from 1.9 min (12 atoms, 100 k-points, 2 steps) to 5.1 min (24 atoms, 48 k-points, 2 steps) on 16 vCPUs (Intel Xeon), summing to 18 min.", "r²SCAN+rVV10 single point with band energies, 3 runs (24 atoms, spin-polarised): from 85 s (18 k-points, bands at 13 k-points) to 5.8 min (48 k-points, bands at 81 k-points) on 16 vCPUs, summing to 12 min.", "r²SCAN+rVV10+SOC single point with band energies (24 atoms, 18 k-points, bands at 13 k-points): 33 min on 16 vCPUs (Intel Xeon).", "Together these used 21 vCPU-hours."]}}